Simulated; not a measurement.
{"formula": "C6H6CdN8O4", "space_group": "C2/c", "property": "surface energy and band edges", "of": {"face": "(1 1 0)", "termination": "2 N (out of CON2H), with half a plane of N at 0.84 Å, C at 0.98 Å, H (out of NH) at 1.26 Å, N at 1.48 Å, H at 2.33 Å, C at 2.60 Å, 2 H at 2.80 Å, N (out of NH) at 3.18 Å, half a plane of N at 3.60 Å, O at 3.74 Å, 2 C at 3.87 Å, N at 4.00 Å, COH (out of CON2H) at 4.40 Å and O at 4.57 Å beneath it as cut"}, "method": {"name": "r²SCAN+rVV10 on a slab", "program": "dft"}, "notes": ["The cut isn't flat, but goes round some atoms.", "The cut breaks 2.7 Cd–N (2.37 Å) bonds per nm², for the two new faces together.", "The slab is bare and stoichiometric. A learned potential (PET-OMat) chose its cut and starting positions, from which r²SCAN+rVV10 relaxed it, with its middle held.", "The remaining notes are on the crystal's structure and ground state.", "The gap in r²SCAN+rVV10 is typically 20 to 30% too narrow, by our tests."], "caution": "Some of these results are doubtful; see the notes after them.", "values": {"surface_energy_J_per_m2": null, "ionisation_energy_eV": null, "electron_affinity_eV": null}, "structure": {"cell": {"a": 14.634, "b": 8.61, "c": 9.43, "beta": 117.33}, "sites": [["Cd", "4e", 0, 0.0374, 0.25], ["C", "8f", 0.0334, 0.2341, 0.5482], ["C", "8f", 0.0882, 0.3557, 0.6789], ["C", "8f", 0.2241, 0.106, 0.245], ["O", "8f", 0.0337, 0.1541, 0.9377], ["O", "8f", 0.0573, 0.2278, 0.4369], ["N", "8f", 0.1629, 0.4736, 0.055], ["N", "8f", 0.1747, 0.0231, 0.3056], ["N", "8f", 0.1757, 0.4241, 0.6702], ["N", "8f", 0.2469, 0.0576, 0.9297], ["H", "8f", 0.0332, 0.4481, 0.6629], ["H", "8f", 0.1138, 0.3044, 0.7967], ["H", "8f", 0.1898, 0.1795, 0.141]], "relaxed_in": "r²SCAN+rVV10", "starting_structure": "a measured one from the Crystallography Open Database", "slab": {"atoms": 100, "thickness_A": 14.4, "surface_cell": {"a": 8.49, "b": 9.43, "gamma": 66.7}}}, "ground_state": {"method": "r²SCAN+rVV10", "program": "dft", "energy_above_hull_meV_per_atom": 278, "magnetic_order": "none"}, "notes_on_the_results": {"notes": ["More than 3.5 Å below the face, neighbouring atoms move 0.5 Å against each other as the slab relaxes, so it may no longer be a piece of this crystal. So its figures are unreliable, and none is given as a value."], "on_the_method": {"known_error": "None applies, since it gives no value."}}, "run_times": {"this_property": ["The learned potential PET-OMat, first guess at the structure, which DFT may not use (50 atoms): 26 s on 4 vCPUs (AMD EPYC).", "The learned potential PET-OMat, screening and relaxations of candidate slabs, 4 runs: from 5.7 min (at most 128 atoms, 1 face) to 20 min (at most 200 atoms, 7 faces) on 16 vCPUs (AMD EPYC), summing to 39 min.", "r²SCAN+rVV10 relaxation in a fixed cell, 4 runs (4 k-points, cell with vacuum): from 59 s (150 atoms, 9 steps) to 2.1 min (100 atoms, 28 steps) on 16 vCPUs (AMD EPYC), summing to 5.7 min.", "r²SCAN+rVV10 single point, 8 runs: from 9 s (50 atoms, 36 k-points) to 42 s (150 atoms, 9 k-points, cell with vacuum) on 16 vCPUs (AMD EPYC), summing to 2.9 min.", "r²SCAN+rVV10 single point with band energies, 2 runs: 9 s (50 atoms, 16 k-points, bands at 1 k-point) and 82 s (150 atoms, 9 k-points, bands at 20 k-points, cell with vacuum) on 16 vCPUs (AMD EPYC).", "HSE06 single point with band energies (50 atoms, 16 k-points, bands at 4 k-points): 33 s on 16 vCPUs (AMD EPYC).", "HSE06 single point (100 atoms, 4 k-points, cell with vacuum): 78 s on 16 vCPUs (AMD EPYC).", "Together these used 14 vCPU-hours.", "These runs were for 3 cuts of its faces together."]}}